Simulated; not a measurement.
{"fragment": "SiH2Cl", "formula": "SiH2Cl", "covered_by": "Si*, 14 in the cell, or 14.4 a nm²", "face": "CsCl-type RuSi(110)", "about": "Part of a network of reactions for the thermal atomic layer deposition of RuSi on itself. The slab was cut from the crystal at rev-vdW-DF2's lattice (a = 2.931 Å), and is 6.3 Å thick, with its lowest 50% of atoms held and Ru and Si outermost. In rev-vdW-DF2 it had the lowest surface energy of 8 endings of 5 low-index faces that aren't polar, each in its smallest cell, at chemical potentials midway between those of the film's equilibria with its two neighbouring solids. In rev-vdW-DF2's tests of this slab with Cl, CO and an adatom, a finer k-mesh than the energies' moved an energy of adsorption by up to 0.03 eV (1.5%), a wider cell (where the site was the same) by 0.02 eV (1.1%), and more held layers by 0.04 eV (2.2%), where the percentages are of those energies' mean size. The film is taken to be this form of the crystal, though it may grow in another, or be amorphous.", "method": "Plane-wave PAW DFT in our DFT code. rev-vdW-DF2 made the structures and vibrations, from starts that learned potentials proposed, and r²SCAN+rVV10, optB88-vdW and RPBE are single points on those structures. optB88-vdW is close kin to rev-vdW-DF2, so their agreement shows little. RPBE has no dispersion, so it binds large fragments too weakly, to the slab and to each other. A star marks what is adsorbed. Energies are electronic, with no zero-point energy unless they say so. PET-MAD ran with D3 dispersion. The slab is Ru32Si32, with its lowest 32 atoms held, in a cell of 0.97 nm² by 25 Å, with a dipole correction. Its k-mesh is 2×2 shifted for structures and 3×3 for energies, which are extrapolated from a Gaussian smearing of 0.2 eV. Each energy had a search for lower electronic states. rev-vdW-DF2's also tested for a magnet, and the other methods have spin only where it found one. In a bond or a structure the slab's atoms are marked (s) and the layer's (l), and z is from the slab's highest atom under the layer alone. Atoms count as bonded within 1.22 times the sum of their covalent radii plus 0.1 Å, and hollows of different stacking aren't told apart. Wavenumbers are with the slab held still, so by the reduced mass the stretch of a bond to one of its atoms is too low, by up to about half where that atom is much the lighter. The layer is held still too, so the stretch of a heavy atom's bond to one of its light atoms can be several times too low. The layer serves as the surface. Its atoms stay near their places in the lowest arrangement found in which all touch the slab, and none of the slab's moves by over about 1.8 Å. Each energy is taken against that layer alone. Whatever the equation names is added to the whole layer. Whether such a layer would form, or last at a process's temperature, isn't tested here.", "the_layer_alone_in_rev-vdW-DF2": {"copies_by_their_bonds": {"Si to 1 Ru and 1 Si": 10, "Si to 2 Ru and 1 Si": 4}, "contacts_of_bonding_length_between_copies": {"Si–Si": 22}}, "known_errors": ["Against 9 binding energies of H, O and small molecules on Ru, Rh and Ir, derived from measurements, the mean absolute error was 0.33 eV (29% of the mean size) in rev-vdW-DF2, 0.49 (43%) in r²SCAN+rVV10, 0.33 (29%) in optB88-vdW and 0.29 (25%) in RPBE. In rev-vdW-DF2, all of them were too strong. RPBE's error is mostly that of NH₃ and two alkanes, which it binds too weakly or not at all. In rev-vdW-DF2, 7 differences between them of over 0.2 eV (0.61 on average) were 25% off, and 100% had the right sign. So rev-vdW-DF2 missed our pass mark (0.2 eV and 25%, with differences under 50% off and 85% right in sign). Trends between faces are barely tested. No measured case had a halogen, a precursor or a large ligand, or was on Mo or a compound.", "That check is of clean faces. Among spectators only two values were checked, water's binding among O on Ru and CO's barrier to burning among O on Rh (with 0.44 of a layer, against the measured 0.5), and the mean absolute error was 0.18 eV (20% of the mean size) in rev-vdW-DF2, 0.33 (37%) in r²SCAN+rVV10, 0.18 (21%) in optB88-vdW and 0.27 (30%) in RPBE. These are too few for a pass.", "A lower arrangement may exist. A fragment that is no step's reactant has seldom had such a start.", "Of 161 random states and tops on covered faces, a search twice as long from another seed found one lower by over 0.1 eV for 29 (18%), by 1.12 eV at most, and only a higher one for 25. It found one for 1 of the 2 that had none.", "In 14 random cases with no spin in the narrower cells, VASP's r²SCAN+rVV10 gave the saddles' heights over their two ends within 0.008 eV of this program's on average (1.0% of their mean size), and 0.04 eV at worst."], "search": "The learned potential PET-MAD relaxed 40 starts, and then 16 changes to the lowest. Another learned potential relaxed the lowest again, with more starts. DFT relaxed 5 of the proposed structures.", "reaction": "SiH4(g) + HCl(g) → SiH2Cl* + 1.5 H2(g)", "its_energy_eV": {"covered": {"rev-vdW-DF2": -1.24, "r²SCAN+rVV10": -1.21, "optB88-vdW": -1.41, "RPBE": -0.72, "range": "0.69 eV, 60% of their mean size (0.20 eV without RPBE)", "signs": "agree"}, "clean": {"rev-vdW-DF2": -2.23, "r²SCAN+rVV10": -2.38, "optB88-vdW": -2.14, "RPBE": -1.51}}, "rise_from_the_clean_face_eV": {"rev-vdW-DF2": 0.99, "r²SCAN+rVV10": 1.17, "optB88-vdW": 0.73, "RPBE": 0.8, "range": "0.44 eV, 48% of their mean size (0.44 eV without RPBE)", "signs": "agree"}, "in_rev-vdW-DF2": {"bonded": "Si to 1 Si", "bonded_on_the_clean_face": "Si to 2 Ru; H to 1 Ru", "bonds_to_the_slab_Å": {"Si1–Si(l)": [2.35]}, "own_bonds_Å": {"Si1–H2": 1.5, "Si1–H3": 1.5, "Si1–Cl4": 2.1}, "bader_charge_e": -0.13, "bader_charges_e": {"Si1": 1.91, "H2": -0.64, "H3": -0.64, "Cl4": -0.76}, "work_function_eV": {"the_layer_alone": 4.31, "with_it": 4.62}, "wavenumbers_cm-1": "20 41 72 106 282 441 488 649 756 898 2121 2140", "structure_Å": "Si1 0.00 0.00 5.13; H2 1.38 0.40 5.54; H3 -0.47 -1.13 5.99; Cl4 -1.26 1.62 5.54; Si(l) -0.15 -0.45 2.82"}, "doubts": ["Some of these results are doubtful; see the notes after them."], "notes_on_the_results": {"doubts": ["SiH2Cl* moves an atom of the slab or the layer by 0.76 Å, so it doesn't simply lie on the face as that was cut."]}, "run_times": ["a search for a fragment's layers with the learned potential PET-MAD (84 atoms): 1,604 s on 16 vCPUs (AMD EPYC).", "anneals by molecular dynamics, and relaxations with a learned potential, and not DFT (78 atoms): 102 s on one shared H100.", "relaxations with a learned potential, and not DFT, 2 runs (78 to 82 atoms): 2 to 10 s each on one shared H100.", "rev-vdW-DF2 relaxation of a slab in our DFT code, 10 runs (78 to 82 atoms): 53 to 292 s each on 16 vCPUs (AMD EPYC, Intel Xeon).", "rev-vdW-DF2 single point on a slab in our DFT code, with a search for lower electronic states, 4 runs (78 to 82 atoms): 32 to 235 s each on 16 vCPUs (AMD EPYC, Intel Xeon).", "a search for a fragment's poses with the learned potential PET-MAD (82 atoms): 133 s on 16 vCPUs (Intel Xeon).", "r²SCAN+rVV10 single point on a slab in our DFT code, with a search for lower electronic states, 2 runs (78 to 82 atoms): 114 to 241 s each on 16 vCPUs (AMD EPYC, Intel Xeon).", "optB88-vdW single point on a slab in our DFT code, with a search for lower electronic states, 2 runs (78 to 82 atoms): 37 to 45 s each on 16 vCPUs (AMD EPYC, Intel Xeon).", "RPBE single point on a slab in our DFT code, with a search for lower electronic states, 2 runs (78 to 82 atoms): 24 to 26 s each on 16 vCPUs (AMD EPYC).", "rev-vdW-DF2 force constants of an adsorbate by finite differences in our DFT code (82 atoms): 328 s on 16 vCPUs (AMD EPYC)."]}